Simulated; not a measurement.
{"formula": "MgRuNbO6", "space_group": "P4_2nm", "property": "effective masses", "method": {"name": "r²SCAN without spin–orbit coupling or phonons, as the bare bands' conductivity masses, averaged over each edge's carriers at 300 K", "program": "The DFT code and BoltzTraP2 26.3.1", "known_error": "We have no test on magnets or on bands as narrow as its electrons' and holes', whose masses depend strongly on the functional, and whose real carriers often hop as small polarons."}, "notes": ["A carrier's mass is the harmonic mean over directions.", "The distance to the next band is the least at one k-point, among the states within 0.1 eV of the edge.", "The moments are held in their order, which a real crystal may have lost at 300 K. Another order, even of nearly the same energy, can halve or double a heavy mass.", "The remaining notes are on the crystal's structure and ground state.", "r²SCAN can choose the wrong magnetic order, or give one to a crystal that really has none."], "caution": "Some of these results are doubtful; see the notes after them.", "structure": {"cell": {"a": 4.684, "c": 9.078}, "sites": [["Mg", "2a", 0, 0, 0], ["Ru", "2a", 0, 0, 0.3308], ["Nb", "2a", 0, 0, 0.6688], ["O", "4c", 0.1883, 0.1883, 0.4953], ["O", "4c", 0.1985, 0.1985, 0.1753], ["O", "4c", 0.2051, 0.2051, 0.823]], "relaxed_in": "r²SCAN", "starting_structure": "a calculated one from the Alexandria database"}, "values": {"electron_mass_mₑ": 4.0, "electron_masses_by_direction_mₑ": {"in the ab plane": 3.2, "along c": 7.3}, "electron_density_of_states_mass_mₑ": 3.5, "effective_density_of_conduction_states_at_300_K_per_cm3": 1.7e+20, "distance_to_the_next_conduction_band_of_its_spin_eV": 0.0, "hole_mass_mₑ": 3.4, "hole_masses_by_direction_mₑ": {"in the ab plane": 3.2, "along c": 3.8}, "hole_density_of_states_mass_mₑ": 7.6, "effective_density_of_valence_states_at_300_K_per_cm3": 5.2e+20, "distance_to_the_next_valence_band_of_its_spin_eV": 0.03}, "ground_state": {"method": "r²SCAN", "program": "dft", "energy_above_hull_meV_per_atom": 44, "magnetic_order": "antiferromagnetic"}, "notes_on_the_results": {"notes": ["HSE06 puts a band edge in another valley, so the masses may differ from these.", "The gap of these bands, 1.16 eV, is well under HSE06's, 2.39, so their edges may be other states than the real ones, or have other shapes.", "The magnetic cell is twice as large as the crystal's primitive cell. That folds the bands, so the next band can be the same one, brought from another wavevector.", "The remaining notes are on the crystal's structure and ground state.", "Without a U, the gap in r²SCAN of a compound with moments on an open d shell can be several times too narrow.", "The ground state leaves out spin–orbit coupling, which is strong on Ru, and can change or remove the moments, and with them the order and any gap."]}, "run_times": {"this_property": ["r²SCAN single point with band energies, 6 runs (36 atoms, 100 k-points, spin-polarised): from 23 s (bands at 1 k-point) to 4.6 min (bands at 320 k-points) on 16 vCPUs (AMD EPYC), summing to 13 min.", "BoltzTraP2, band interpolation and Boltzmann transport (36 atoms, 24 bands, 200 irreducible k-points): 8 s on 4 vCPUs (AMD EPYC).", "Together these used 3.5 vCPU-hours."]}}